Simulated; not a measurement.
{"formula": "Sr8PtSi2O14", "space_group": "C2", "property": "large polarons", "method": {"name": "r²SCAN, by Fröhlich's model and Feynman's solution of it, from the band masses, the Born charges and the vibrations at Γ", "program": "dft", "known_error": "In our tests on six simple semiconductors and halides, the electrons' coupling lay within 20% of the value that follows from measurements in five (listed by Devreese, arXiv:cond-mat/0004497) and was half of it in CuCl (whose measured phonon we took from memory), and holes, edges of d or f bands and compounds of Pb, Bi or Po weren't tested."}, "notes": ["Spin–orbit coupling is left out. Where an edge is made of the levels of Pt, other than s levels, it can change that carrier's mass severalfold, and the other values change with the mass.", "Masses are in electron masses, at the polar phonons' energy from each band edge, and α is the Fröhlich coupling. The model leaves out short-range forces, which can trap a carrier whatever its α.", "Here k is in the reciprocal vectors of the cell that is given.", "The remaining notes are on the crystal's structure and ground state.", "In our tests on compounds of Rh, Ir, Pd, Pt or Au with oxygen or a halogen, the gap in r²SCAN was typically 30 to 50% narrower than HSE06's, which may itself be too wide."], "values": {"electron_frohlich_coupling": 10.8, "electron_polaron_binding_meV": null, "electron_polaron_mass_m_e": null, "hole_frohlich_coupling": null, "hole_polaron_binding_meV": null, "hole_polaron_mass_m_e": null, "mean_longitudinal_polar_phonon_meV": 41}, "structure": {"cell": {"a": 18.93, "b": 5.729, "c": 7.183, "beta": 110.54}, "sites": [["Sr", "4c", 0.0225, 0, 0.8007], ["Sr", "4c", 0.0924, 0.4808, 0.4596], ["Sr", "4c", 0.167, 0.5014, 0.9956], ["Sr", "4c", 0.1852, 0.9958, 0.292], ["Pt", "2a", 0, 0.5003, 0], ["Si", "4c", 0.1712, 0.9787, 0.7063], ["O", "4c", 0.0383, 0.5033, 0.7598], ["O", "4c", 0.0802, 0.261, 0.1414], ["O", "4c", 0.0799, 0.7381, 0.1406], ["O", "4c", 0.0874, 0.0205, 0.541], ["O", "4c", 0.1737, 0.0283, 0.9315], ["O", "4c", 0.1974, 0.7086, 0.6965], ["O", "4c", 0.2302, 0.1551, 0.6565]], "relaxed_in": "r²SCAN", "starting_structure": "a calculated one from the Materials Project"}, "ground_state": {"method": "r²SCAN", "program": "dft", "energy_above_hull_meV_per_atom": 3, "magnetic_order": "none"}, "notes_on_the_results": {"notes": ["ε∞ is 3.49 and ε₀ is 15.9, and 1/ε∞ − 1/ε₀, as a mean over directions, is 0.223. The longitudinal polar modes that screen most lie between 18 and 116 meV. One mean stands for them only roughly.", "Electrons, at the zone-boundary point k = (1, 0, 0): the conductivity mass is 3.8, and α uses ⟨√m⟩² = 5.9. Summed over the polar modes, α is 10.77, and with a mean phonon of 40 meV the length √(ħ/2mω) is 4.0 Å. The polaron is bound by 613 meV, and its mass is 1300. With the band's anisotropy, the coupling adds to the polaron's mass, to first order, as α = 16.54 would in a round band. By direction and band, the masses run from about 1.5 to 30 or more, so one mass stands for them only roughly. The polaron's binding and mass count as no value, since so strongly coupled a carrier may well trap itself and hop, which a large polaron's model doesn't describe. Many carriers would lie further from the edge than the band was followed, so the conductivity mass and the polaron's mass are rough.", "Holes, at a point near k = (0, 0.5, 0.17): by our interpolation, one of their bands is flat, or curves the other way, in some direction, so no mass is given, and the model isn't applied.", "Each band within 0.12 eV of an edge is calculated out to 0.4 Å⁻¹ from it, and interpolated smoothly between the calculated directions. The conductivity mass is from the carriers' mean squared speed in those bands, by Boltzmann's weights. Their kT is set to two fifths of the phonons' energy, so that a parabolic band's current would be carried at that energy.", "For the coupling and the range of masses, a band is taken as a parabola in each direction, which understates α and the polaron's mass where it flattens further out. Where it doesn't reach the phonons' energy, the parabola is fitted where it comes nearest to that, and is rough. In the coupling, a split-off band counts by its Boltzmann factor at 300 K, or is left out if it's over 0.04 eV away and flat in some direction. A polaron's mass is the conductivity mass times the factor that Feynman's whole solution gives for the ellipsoid that best fits its band."]}, "run_times": {"this_property": ["r²SCAN DFPT Γ-point phonons, permittivity and Born charges with their ground state (25 atoms, 48 k-points, further k-points of its own for the field's response): 2.1 min on 16 vCPUs (AMD EPYC).", "r²SCAN single point with band energies, 3 runs (25 atoms, 24 k-points): from 32 s (bands at 105 k-points) to 2.4 min (bands at 393 k-points) on 16 vCPUs, summing to 3.7 min.", "r²SCAN single point with band energies (25 atoms, 24 k-points, bands at 1 k-point): 22 s on 4 vCPUs (AMD EPYC).", "Together these used 95 vCPU-minutes."]}}